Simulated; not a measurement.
{"formula": "Y3ReO7", "space_group": "C222_1", "property": "lattice thermal conductivity", "of": {"temperature_K": 600}, "method": {"name": "the phonons' Boltzmann equation by relaxation times, with three-phonon and isotope scattering but none by spins, and wave-like tunnelling between branches, on forces from r²SCAN", "program": "The DFT code and phono3py 4.13, with our own scripts for the force constants", "known_error": "In our tests near 300 K, some in PBEsol, crystals that were too anharmonic for this method or had imaginary modes came out at 0.3 to 4 times the measured value."}, "notes": ["The crystal is taken as perfectly ordered, and any mixing of its elements on one kind of site, as in a solid solution, would usually lower the conductivity, and greatly if their masses differ widely.", "The forces are those of the antiferromagnetic state that was calculated, at 0 K. Heat that the spins carry is left out, and so is their scattering of phonons. That scattering would lower the lattice's part, above all where the spins are disordered. In our test at 300 K, MnF₂, MnO and MnTe, and NiO and Fe₂O₃ with a U, came out at 0.7 to 1.4 times their measured conductivities, but Cr₂O₃ at 3.4 times.", "An element's sites are numbered in the order in which the structure lists them.", "Wavevectors q are in the reciprocal axes of the conventional cell. After ≡ comes the shortest equivalent one.", "The values leave out spin–orbit coupling.", "The remaining notes are on the crystal's structure and ground state.", "The magnetic orders were compared without spin–orbit coupling, which is strong on Re, and can change which is lowest.", "r²SCAN can choose the wrong magnetic order, or give one to a crystal that really has none."], "caution": "Some of these results are doubtful; see the notes after them.", "values": {"conductivity_W_per_m_K": null}, "structure": {"cell": {"a": 7.478, "b": 10.467, "c": 7.395}, "sites": [["Y", "4a", 0.0379, 0, 0], ["Y", "8c", 0.2321, 0.2676, 0.7569], ["Re", "4a", 0.502, 0, 0], ["O", "4b", 0, 0.13, 0.25], ["O", "4b", 0, 0.5727, 0.25], ["O", "4b", 0, 0.8631, 0.25], ["O", "8c", 0.1748, 0.3705, 0.038], ["O", "8c", 0.2029, 0.378, 0.4762]], "relaxed_in": "r²SCAN", "starting_structure": "a calculated one from the Materials Cloud three-dimensional crystals database, as copied in the data set Massive Atomic Diversity"}, "ground_state": {"method": "r²SCAN", "program": "dft", "energy_above_hull_meV_per_atom": 24, "magnetic_order": "antiferromagnetic"}, "notes_on_the_results": {"notes": ["The conductivity isn't settled, since the fitted force constants give imaginary phonons, among them one of 10i cm⁻¹ at the zone-boundary point q = (1, 0, 0) ≡ (0, 1, 0) (in the Brillouin zone of C222_1), with 59% of its kinetic energy on O (42% on O4) and 40% on Y (27% on Y2 and 13% on Y1), which may be the fit's error or a real instability.", "With the imaginary modes simply left out, phono3py gives 2.3 W/(m K) at 600 K, as a mean over directions, with principal values from 2.0 to 2.8. That is by relaxation times and tunnelling, and without four-phonon scattering. It may be far off, and counts as no value. In our test in DFT, five real crystals with modes of up to 110i cm⁻¹ came out at 0.3 to 1.9 times their measured conductivities.", "In its harmonic spectrum, by frozen waves, a mode at Γ or on the zone's boundary is too soft, beside the calculation's noise, to be sure of its frequency or that it's real.", "The remaining notes are on the crystal's structure and ground state.", "Without a U, the gap in r²SCAN of a compound with moments on an open d shell can be several times too narrow."]}, "run_times": {"this_property": ["Drawing of randomly displaced supercells: 2 s on 4 vCPUs (Intel Xeon).", "r²SCAN single point, 74 runs (spin-polarised): from 13 s (66 atoms, 2×2×2 k-mesh) to 3.9 min (110 atoms, 6 k-points) on 16 vCPUs, summing to 79 min.", "PBEsol+U single point, 4 runs (22 atoms, spin-polarised): from 15 s (16 k-points, light settings) to 39 s (36 k-points) on 4 vCPUs (Intel Xeon), summing to 1.7 min.", "PBEsol+U single point (22 atoms, 128 k-points, spin-polarised): 28 s on 16 vCPUs (Intel Xeon).", "PBEsol+U search for the lowest filling of the orbitals, 2 runs (22 atoms, 8 k-points, spin-polarised, light settings): 14 to 86 s each on 4 vCPUs (Intel Xeon).", "PBEsol+U relaxation (22 atoms, 60 k-points, spin-polarised, 6 steps): 21 s on 16 vCPUs (AMD EPYC).", "PBEsol+U single point with band energies, 2 runs (22 atoms, 128 k-points, spin-polarised): 35 s (bands at 10 k-points) and 87 s (bands at 144 k-points) on 16 vCPUs (Intel Xeon).", "PBEsol+U DFPT permittivity and Born charges with their ground state (22 atoms, 72 k-points, further k-points of its own for the field's response, spin-polarised): 2.1 min on 16 vCPUs (Intel Xeon).", "phono3py, harmonic phonons, after a fit of force constants to given forces (22 atoms, 250 q-points): 2.4 min on 16 vCPUs (AMD EPYC).", "phono3py, phonon Boltzmann transport by relaxation times with three-phonon scattering, after a fit of force constants to given forces (22 atoms, 250 q-points): 3.4 min on 16 vCPUs (AMD EPYC).", "Together these used 24 vCPU-hours."]}}